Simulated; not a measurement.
{"film": "amorphous In–Ga oxide (In:Ga = 2:1)", "defect": "two H in an oxygen vacancy", "method": "Plane-wave PAW DFT in VASP 6.6.1, with the potentials In_d, Ga_d_GW, Zn, O and H, at 450 eV, in a periodic amorphous cell of about 72 metal atoms, made self-consistent at the one k-point (¼, ¼, ¼). Each run begins with a rough one in PBEsol, which in a charged cell gives a BRMIX warning, as it starts from neutral atoms. Every run is a single point at a structure that r²SCAN relaxed in our DFT code, in a cell that a learned potential had quenched. A defect's structure is a minimum from a search about one site. It needn't be the lowest there, nor its charge the stable one. The cell has one defect for about 100 O, and a uniform background cancels any charge. Its O are matched to the perfect film's by the least movement, which also names any vacant site, and a distance from the defect is from the nearest of that site and its H. r²SCAN and LAK are meta-GGAs, and HSE06 is a screened hybrid. A shift is a core electron's binding energy, as XPS sees it, less its element's mean in the perfect cell. An initial-state shift has no hole, and is that of the depth of r²SCAN's 1s level, for the metals too. A shift with the hole comes from the cost in total energy of taking an electron from one atom's O 1s, In 3d, Ga 2p or Zn 2p shell and out of the cell, while the valence electrons relax, without spin, and the atoms and the other core electrons are held. That cost less the 1s level's depth is set against its mean over eight O, or two atoms of that metal, drawn at random from the perfect cell, and the difference is added to the initial-state shift. A defect's cell is aligned with the perfect one on the levels of the half of the atoms that lie furthest from the defect. The atoms described are any hydroxyl's O, the nearest metal to any H on metal and, where electrons are trapped, the nearby metal or pair of metals whose spheres gain most s electrons in r²SCAN. Beside an H, those must also match the metals that hold the electrons in our DFT code. If that leaves no O or no metal, the most changed one is added, which is that within 4 Å whose 1s level the defect moves most, up or down. In, Ga and Zn count as bonded to O within 2.65, 2.35 and 2.5 Å, and to H within 2.45, 2.2 and 2.25, and H to O within 1.3.", "film's_making": "The film is modelled by 8 cubic, periodic and stoichiometric cells of 180 atoms, with no surface and no hydrogen of their own. A learned potential cooled each from a melt, at 10 K/ps from 1,900 to 700 K, at no pressure. r²SCAN relaxed the cells to zero pressure, though a cube keeps a shear stress of about 1 GPa, and aged them: it put a vacancy (neutral, and +2) or a proton at each O, or a hydride beside each metal atom, relaxed, undid that and relaxed again, and kept any form that was over 0.04 eV lower with no O–O or metal–metal bond. A wider search can still find lower ones. A sputtered or ALD film isn't made so, and its structure may differ.", "known_errors": "An initial-state shift can have the wrong sign beside a defect: in our first 450 or so defects, r²SCAN's hole added 0.4 to 1.0 eV at a hydroxyl, and took 0.3 to 1.0 eV from a metal with trapped electrons, 0.2 ± 0.1 from a hydride's metal and 0.1 ± 0.2 from an O beside a vacancy. Beside a charged defect that was alone, with no free carriers, the shifts would be roughly 0.2 eV higher for each positive charge and lower for each negative one, which can be 100% of them, and that isn't added. The few drawn atoms leave the zero of the shifts with a hole unsure by about 0.04 eV, or 8% of a shift of 0.5 eV. In five defects' cells, a cutoff of 600 eV or four k-points moved r²SCAN's shifts by at most 0.01 eV, or 2% of their mean size. Between gases, such shifts were within about 5% of those of PySCF with all electrons, though each metal had only two or three gases. No larger cell was tried, and no second code has repeated a film.", "lab_check": "Against hydroxyls' measured O 1s shifts in eight crystalline hydroxides and oxyhydroxides, r²SCAN's were 14% (0.16 eV) off on average, mostly too small, which passes our bar of 25%. LAK's and HSE06's were 12% off. In amorphous InGaZnO₄, ZnGa₂O₄ and ZnAl₂O₄, seven separations of O 1s from a metal's line, less the same in that metal's own oxide, were 92% (0.23 eV) off in r²SCAN, which misses that bar, though the sources themselves scatter by 0.1 to 0.3 eV. The shifts of metal–metal bonds in GaSe and InSe had the right sign and were 33% too small, but are too few for a test. No shift at a vacancy or a hydride was checked.", "series": "XPS shifts: pairs of H in oxygen vacancies in amorphous In–Ga oxide (In:Ga = 2:1)", "cell": {"name": "cell 6, site 78", "atoms_with_no_defect": "In48 Ga24 O108", "side_Å": 13.28, "film's_density_g/cm³": 6.44}, "charge": "0", "hydrogen_is": "two H on metals", "metals_about_the_vacant_site_in_the_perfect_film": "In4", "atoms_within_4_Å_of_the_defect_or_described_below,_by_their_numbers_in_this_cell,_xyz_in_Å": "the vacant site: 0.65 1.02 0.56; H 179: 0.00 0.00 0.00; H 180: 0.95 1.87 1.05; In 24: 1.60 -0.95 -0.29; In 9: -0.63 2.76 0.46; In 15: 2.53 2.42 0.04; In 13: -0.54 0.01 2.14; O 133: 1.02 -1.35 1.84; O 112: 3.33 1.60 1.93; O 115: 0.77 1.44 3.58; O 153: 0.65 3.26 -1.11; O 79: -1.61 -1.12 -1.79; O 130: 2.79 0.64 -1.00; O 108: 0.06 4.30 1.98; O 100: -1.71 1.83 2.15; O 166: -2.11 -1.23 1.55; Ga 49: 2.52 2.07 3.52; Ga 50: -2.01 0.68 -2.08; O 131: -2.26 1.83 -0.66; In 4: -1.98 -2.41 -0.16; O 113: 1.39 -1.84 -2.14; O 97: 2.96 4.41 0.65; O 117: -0.11 -3.32 -0.10; In 5: -0.65 3.11 3.76; O 159: -0.69 1.28 -3.18; O 81: 2.94 3.93 3.52; O 93: 3.22 -1.99 0.70; In 27: -0.43 -2.16 -3.19; O 106: -1.70 4.63 0.07; O 128: 3.27 3.15 -1.90; In 12: 0.98 2.63 -3.09", "atoms": [{"line": "O 1s of atom 100", "is": "the most changed O within 4 Å", "neighbours_(and_how_many_O_each_metal_has)": "In at 2.16 Å (5 O), In at 2.17 Å (5 O), In at 2.21 Å (5 O), In at 2.31 Å (6 O)", "from_the_defect_Å": 2.88, "in_the_perfect_film": "In at 2.14 Å (5 O), In at 2.20 Å (6 O), In at 2.21 Å (6 O), In at 2.29 Å (6 O)", "moved_from_there_Å": 0.07, "initial-state_shift_in_r²SCAN_eV": 0.68, "of_which_the_change_from_the_perfect_film_eV": 0.27, "shift_with_the_hole_eV": {"r²SCAN": 0.4, "LAK": 0.4, "HSE06": 0.43}}, {"line": "In 3d of atom 24", "is": "the nearest metal to an H on metal", "neighbours": "O at 2.06, 2.11, 2.17 and 2.24 Å; H at 1.88 Å; nearest metal Ga at 3.22 Å", "from_the_defect_Å": 1.88, "in_the_perfect_film": "O at 2.06, 2.08, 2.16, 2.16 and 2.25 Å; nearest metal Ga at 3.15 Å", "moved_from_there_Å": 0.21, "initial-state_shift_in_r²SCAN_eV": 0.03, "of_which_the_change_from_the_perfect_film_eV": 0.01, "shift_with_the_hole_eV": {"r²SCAN": -0.16, "LAK": -0.17, "HSE06": -0.17}}, {"line": "In 3d of atom 9", "is": "the nearest metal to an H on metal", "neighbours": "O at 2.08, 2.18, 2.19, 2.21 and 2.27 Å; H at 1.91 Å; nearest metal Ga at 3.11 Å", "from_the_defect_Å": 1.91, "in_the_perfect_film": "O at 2.09, 2.15, 2.16, 2.20, 2.22 and 2.28 Å; nearest metal Ga at 3.13 Å", "moved_from_there_Å": 0.11, "initial-state_shift_in_r²SCAN_eV": 0.0, "of_which_the_change_from_the_perfect_film_eV": 0.28, "shift_with_the_hole_eV": {"r²SCAN": -0.17, "LAK": -0.17, "HSE06": -0.19}}], "other_atoms_within_4_Å": {"columns": "the atom (and its neighbours), its distance from the defect in Å, its initial-state shift in r²SCAN, and the change in that from the perfect film, in eV", "rows": ["In 15 (5 O and 1 H, was 6 O) 1.95 0.11 -0.03", "In 13 (5 O and 1 H, was 6 O) 2.21 0.53 0.46", "O 133 (In3Ga) 2.50 0.06 -0.03", "O 112 (InGa2) 2.56 0.07 -0.06", "O 115 (In2Ga2) 2.57 0.44 0.03", "O 153 (In4) 2.59 -0.30 -0.03", "O 79 (In2Ga) 2.66 -0.11 -0.01", "O 130 (In2Ga) 2.68 -0.19 0.12", "O 108 (In3Ga) 2.75 -0.29 -0.08", "O 166 (In2Ga) 2.89 0.06 0.07", "Ga 49 (4 O) 2.93 0.23 0.01", "Ga 50 (4 O) 2.97 -0.24 0.07", "O 131 (In2Ga) 2.98 -0.15 0.06", "In 4 (5 O) 3.12 -0.29 0.08", "O 113 (In3) 3.15 -0.37 -0.09", "O 97 (In4) 3.26 0.00 -0.05", "O 117 (In3) 3.33 0.14 0.22", "In 5 (6 O) 3.38 -0.19 0.10", "O 159 (In2Ga) 3.50 -0.53 0.01", "O 81 (In2Ga2) 3.78 0.15 -0.01", "O 93 (InGa2) 3.85 -0.19 0.05", "In 27 (5 O) 3.87 -0.43 -0.04", "O 106 (In3Ga) 3.95 0.17 0.00", "O 128 (In4) 3.97 -0.43 -0.02", "In 12 (6 O) 4.00 -0.08 -0.02"]}, "initial-state_shifts_in_r²SCAN_of_the_cell's_107_O": {"mean_change_from_the_perfect_film_of_the_18_within_4_Å_eV": 0.02, "greatest_eV": {"here": 0.81, "at_the_same_sites_in_the_perfect_film": 0.8}, "number_over_+0.8_eV": {"here": 1, "at_the_same_sites_in_the_perfect_film": 0}}, "mean_seconds_for_one_hole_on_16_vCPUs,_with_the_last_two_starting_from_r²SCAN's_orbitals": {"the start in PBEsol": 205, "r²SCAN": 311, "LAK": 407, "HSE06": 1986}, "run_times": ["r²SCAN ground state, with core levels and field gradients, in VASP, 2 runs (180 to 181 atoms): 545 to 874 s each on 16 vCPUs (AMD EPYC, Intel Xeon).", "single points with a core hole in r²SCAN, then LAK, then HSE06, in VASP, 3 runs (181 atoms): 2,710 to 3,205 s each on 16 vCPUs (AMD EPYC, Intel Xeon).", "LAK ground state, with core levels and field gradients, in VASP (181 atoms): 811 s on 16 vCPUs (Intel Xeon).", "HSE06 ground state, with core levels and field gradients, in VASP (181 atoms): 4,754 s on 16 vCPUs (AMD EPYC)."]}